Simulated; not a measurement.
{"formula": "BaAg2SiTe2S2", "space_group": "C2", "property": "spin–orbit splittings at the band edges", "method": {"name": "r²SCAN with spin–orbit coupling", "program": "dft", "known_error": "In our tests on 11 semiconductors with no atom heavier than tellurium, r²SCAN's split-off energies were typically 5% under the measured ones (in Carrier and Wei, arXiv:cond-mat/0403409), while its gaps are usually too narrow, and its spin splittings have had only one test against measurement (Sakano et al., arXiv:1205.3005)."}, "notes": ["The bands, and so the gap, were made self-consistent with spin–orbit coupling, with no atom moved.", "Coordinates of k are in the reciprocal axes of the conventional cell.", "The remaining notes are on the crystal's structure and ground state.", "r²SCAN+rVV10 puts Cu's and Ag's filled d levels too high, so such a compound's gap is typically 0.6 to 1.1 eV too narrow, and can close."], "values": {"r²SCAN_gap_without_the_coupling_eV": 1.03, "r²SCAN_gap_with_the_coupling_eV": 1.02, "valence_top_at": "zone-boundary point k = (0, 1, 0)", "conduction_bottom_at": "near k = (0, 1, 0.01)", "valence_spin_splitting_meV": 0, "valence_spin_splitting_coefficient_α_eV_Å": 0.08, "conduction_spin_splitting_meV": 5, "conduction_spin_splitting_coefficient_α_eV_Å": 0.19}, "structure": {"cell": {"a": 9.589, "b": 8.264, "c": 7.206, "beta": 131.65}, "sites": [["Ag", "2a", 0, 0, 0], ["Ag", "2a", 0, 0.3542, 0], ["Ba", "2b", 0, 0.6373, 0.5], ["Si", "2b", 0, 0.1102, 0.5], ["Te", "4c", 0.2089, 0.2832, 0.887], ["S", "4c", 0.1774, 0.9712, 0.4855]], "relaxed_in": "r²SCAN+rVV10", "starting_structure": "a calculated one from the Open Quantum Materials Database"}, "ground_state": {"method": "r²SCAN+rVV10", "program": "dft", "energy_above_hull_meV_per_atom": 72, "magnetic_order": "none"}, "notes_on_the_results": {"notes": ["Without the coupling, neither edge is a threefold level that lies clear of the other bands, so no split-off energy is given.", "Spins at the valence edge: the band's two branches lie within 1 meV of each other. Near the zone-boundary point k = (0, 1, 0) they part by 2αk, with a linear coefficient α of 0.08 eV Å roughly along [2 0 3] and under 0.05 across it. The spins point towards the point or away from it, in a radial pattern, one way where k lies roughly along [1 0 2] and the other way where it lies across that. Their component along any one axis makes up at most 68% of their squared length, with each direction of k weighted by its splitting squared. Rashba's pattern makes up 1% of the spins' squared length, with the same weights.", "Spins at the conduction edge: the band's two branches lie 4.7 meV apart. The edge lies 0.012 Å⁻¹ from the zone-boundary point k = (0, 1, 0), where time reversal makes them meet, and 1.1 meV lower than the band there. Near that point they part by 2αk, with a linear coefficient α of 0.19 eV Å along [1 0 2] and next to nothing across it. The spins keep mostly to one axis, roughly along [3 0 1]. Their component along it makes up 99% of their squared length, with each direction of k weighted by its splitting squared. Rashba's pattern makes up 47% of the spins' squared length, with the same weights."]}, "run_times": {"this_property": ["r²SCAN single point, 2 runs (8 atoms): 12 s (60 k-points) and 23 s (180 k-points) on 4 vCPUs (AMD EPYC).", "r²SCAN single point with band energies, 2 runs (8 atoms, 60 k-points): 12 s (bands at 5 k-points) and 32 s (bands at 96 k-points) on 4 vCPUs (AMD EPYC).", "r²SCAN+SOC single point with band energies (8 atoms, 60 k-points, with a search for the band edges over many further k-points): 42 s on 16 vCPUs (AMD EPYC).", "Together these used 16 vCPU-minutes."]}}